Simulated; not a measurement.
{"material": "amorphous Si₀.₉Zr₀.₁O₂ on monolayer WS₂", "family": "amorphous insulators on monolayer channels", "design": {"channel": "WS2", "host": "Si", "guest": "Zr", "share": 0.1, "nitrogen": 0}, "what": "one periodic stack of amorphous Si₀.₉Zr₀.₁O₂ and monolayer WS₂, with two interfaces", "formula": "W12Zr4H8O86S24Si37", "method": "A stack is periodic, with one perfect trigonal prismatic sheet of 12 formula units between the two faces of a film of the insulator. The film was melted and quenched alone by the learned potential PET-MAD, with every mass set to 25 u, and four hydrogens on each face, which extra anions balance (two H₂O in an oxide). Restraints kept it within 21 Å, the anions apart, and each hydrogen on an anion near its face. That potential, with D3's dispersion, laid the sheet on the film and set the stack's height. Then r²SCAN+rVV10 relaxed its atoms for up to about eight steps at Γ, and r²SCAN at one other k-point lined up the sheet and the film's middle by the potentials at their atoms. The insulator's edges are medians over 6 cells of the glass alone, which PET-MAD quenched and r²SCAN relaxed. They are from PBE0 with 1/ε∞ of exact exchange, in one snapshot of PET-MAD's zero-point and 300 K vibrations. The sheet is cut from the 2H crystal, as r²SCAN+rVV10 relaxes that. Its edges are the free sheet's in HSE06, each moved as spin–orbit coupling moves r²SCAN's. The code is our DFT code, but for the crystal, the spin–orbit shifts and the glass's ε∞, which are VASP's.", "check_against_measurements": {"summary": "This method failed its check, against 20 barriers for holes by photoemission on MoS₂ and WS₂ of one or more layers. A change of insulator was 1.31 eV off (root mean square), where 0.5 was allowed and predicting no change gives 1.28. The values were 1.0 eV off, and the worst, one each of TiO₂ and ZnO, 2.5 eV. Three changes of channel on silica were 0.95 eV off, against 0.57. Six conduction edges by internal photoemission were from 0.4 eV too low to 1.4 eV too high. These figures are from before hydrogen was tethered to the anions in the melt. The channel's gap, which the barrier for electrons subtracts, is unchecked, as are the density, the permittivity and the bonds.", "properties": {}}, "caveats": ["The barriers rest on the dipoles of the film's faces, which the potential and the assumed amount of hydrogen set, and the standard errors leave that out. The potential feels no long-range field, and nothing keeps a film unpolarised. So a stack's barriers are for the film's middle, between faces whose own can differ by 2 eV. An insulator that is grown on a sheet may meet it quite differently, and its screening of the sheet's gap isn't included.", "A stack has a gap if r²SCAN gives it over 0.3 eV at its one k-point. The others are averaged in, and the mean is unsound if they are the majority.", "By our own rule, a cell is partly crystallised if its cations' strongest Bragg peak is over half a perfect crystal's. Glassy ones have 0.15 to 0.4 of it, and some lie between.", "The hybrid's gaps of these glasses can miss those of real films by about 2 eV either way. Silica's is 9.9 eV against a measured 8.9 (Afanas'ev and Stesmans, 2000).", "The quick quench leaves defects in some films, such as molecules of water, or silicon with under four anions."], "against_photoemission": "This very pair wasn't compared. In the check's SiO₂ on monolayer WS₂, the barrier for holes is 0.97 eV above one group's measured value. In the check's SiO₂ on multilayer WS₂, the insulator's conduction edge over the channel's valence edge is 0.59 eV above one group's measured value, and the barrier for holes is 0.85 eV above one group's measured value. This design may miss by another amount.", "this_stack": {"electron_barrier_ev": 2.909, "hole_barrier_ev": 4.394, "r2scan_gap_at_one_k_point_ev": 2.486}, "mean_of_all_stacks": {"electron_barrier_ev": 2.799, "hole_barrier_ev": 4.501, "percent_with_a_gap": 100.0}, "partly_crystallised": false, "strongest_bragg_peak_of_the_cations": 0.387, "closest_pair_across_without_hydrogen": {"atoms": "S–O", "angstrom": 2.92}, "hydrogens_on_no_anion": 0, "oxygens_with_two_or_more_hydrogens": 0, "silicons_with_under_four_anions": 0, "quench_ps": 14.1, "structure_from_learned_potential": {"lattice_angstrom": [[10.97, 0.0, 0.0], [-5.485, 9.5, 0.0], [0.0, 0.0, 27.865]], "sites_fractional": [["W", 0.1562, 0.6822, 0.051], ["S", 0.822, 0.3489, 0.995], ["S", 0.8236, 0.3498, 0.1071], ["W", 0.3232, 0.0163, 0.0519], ["S", 0.9898, 0.6834, 0.9957], ["S", 0.9897, 0.6818, 0.1072], ["W", 0.1564, 0.1829, 0.0521], ["S", 0.8237, 0.8511, 0.9965], ["S", 0.8228, 0.8489, 0.108], ["W", 0.3228, 0.5153, 0.0511], ["S", 0.9898, 0.1812, 0.9954], ["S", 0.9901, 0.1845, 0.1078], ["W", 0.4901, 0.849, 0.0515], ["S", 0.1564, 0.5156, 0.9947], ["S", 0.1539, 0.5146, 0.1058], ["W", 0.4896, 0.3491, 0.0518], ["S", 0.1567, 0.0168, 0.9964], ["S", 0.1567, 0.016, 0.1082], ["W", 0.6567, 0.6825, 0.0515], ["S", 0.323, 0.3487, 0.9956], ["S", 0.3233, 0.3508, 0.1077], ["W", 0.8234, 0.0167, 0.0522], ["S", 0.4903, 0.6826, 0.9954], ["S", 0.4897, 0.6822, 0.1071], ["W", 0.6561, 0.1825, 0.0516], ["S", 0.3233, 0.8499, 0.9956], ["S", 0.3225, 0.8478, 0.1072], ["W", 0.8221, 0.5152, 0.0512], ["S", 0.4893, 0.1823, 0.9957], ["S", 0.4898, 0.1826, 0.1079], ["W", 0.9901, 0.8501, 0.052], ["S", 0.656, 0.516, 0.9954], ["S", 0.6568, 0.5164, 0.1076], ["W", 0.9884, 0.348, 0.0506], ["S", 0.6569, 0.0156, 0.9957], ["S", 0.6554, 0.0157, 0.1079], ["O", 0.8995, 0.0429, 0.7842], ["O", 0.3175, 0.7457, 0.7346], ["Si", 0.9193, 0.886, 0.4163], ["O", 0.6645, 0.1449, 0.2733], ["O", 0.0123, 0.4948, 0.7096], ["Zr", 0.8163, 0.1458, 0.5623], ["O", 0.528, 0.603, 0.754], ["Si", 0.6194, 0.6989, 0.7092], ["O", 0.5872, 0.6509, 0.4141], ["O", 0.3342, 0.5308, 0.4478], ["Si", 0.7752, 0.6315, 0.8557], ["O", 0.6031, 0.212, 0.4294], ["O", 0.4444, 0.9759, 0.5164], ["O", 0.9488, 0.4462, 0.7994], ["O", 0.9895, 0.1542, 0.5782], ["O", 0.1653, 0.8945, 0.2747], ["O", 0.6073, 0.8927, 0.3092], ["Zr", 0.4183, 0.8489, 0.7926], ["O", 0.2452, 0.6014, 0.6532], ["O", 0.0197, 0.5232, 0.615], ["O", 0.2889, 0.7258, 0.4805], ["O", 0.8441, 0.7134, 0.4168], ["O", 0.3156, 0.9376, 0.4328], ["O", 0.3508, 0.1923, 0.433], ["O", 0.4139, 0.1248, 0.2845], ["Si", 0.8494, 0.4636, 0.6002], ["Si", 0.3588, 0.5593, 0.2453], ["O", 0.7178, 0.6388, 0.499], ["Si", 0.0053, 0.3696, 0.3959], ["O", 0.6296, 0.6233, 0.843], ["Si", 0.8805, 0.4319, 0.7462], ["Si", 0.0781, 0.4697, 0.6618], ["O", 0.5771, 0.0077, 0.7602], ["O", 0.1059, 0.9832, 0.6117], ["O", 0.1529, 0.517, 0.8603], ["Si", 0.4033, 0.8892, 0.4659], ["O", 0.0741, 0.4653, 0.4433], ["O", 0.8111, 0.9231, 0.4433], ["Si", 0.2959, 0.983, 0.3109], ["O", 0.1379, 0.2085, 0.3325], ["O", 0.3512, 0.0835, 0.6871], ["Si", 0.8715, 0.9971, 0.7281], ["Si", 0.6918, 0.9433, 0.4705], ["O", 0.0102, 0.0435, 0.6978], ["O", 0.0638, 0.3218, 0.6568], ["Si", 0.6905, 0.6098, 0.4426], ["Si", 0.2224, 0.3788, 0.3305], ["O", 0.9681, 0.244, 0.8476], ["Si", 0.2446, 0.0295, 0.4164], ["O", 0.8345, 0.5807, 0.5706], ["O", 0.9576, 0.835, 0.5372], ["O", 0.7663, 0.4407, 0.6501], ["O", 0.3664, 0.4504, 0.3621], ["Si", 0.37, 0.7433, 0.6813], ["O", 0.2983, 0.2557, 0.7436], ["Si", 0.9763, 0.116, 0.3507], ["Si", 0.8035, 0.6995, 0.5483], ["O", 0.2592, 0.4174, 0.2748], ["O", 0.2891, 0.5661, 0.1948], ["O", 0.7917, 0.0689, 0.7019], ["O", 0.1191, 0.8998, 0.8935], ["O", 0.945, 0.9946, 0.8738], ["O", 0.5186, 0.745, 0.6807], ["Si", 0.057, 0.3983, 0.8215], ["Si", 0.1122, 0.9101, 0.5632], ["O", 0.3708, 0.868, 0.6488], ["Zr", 0.0938, 0.1508, 0.6371], ["Si", 0.4373, 0.0402, 0.6499], ["O", 0.4979, 0.2395, 0.5115], ["O", 0.5483, 0.9135, 0.4415], ["O", 0.4419, 0.6983, 0.8252], ["O", 0.3016, 0.2736, 0.65], ["O", 0.794, 0.5156, 0.7391], ["Si", 0.6093, 0.8083, 0.5689], ["O", 0.3801, 0.4262, 0.8204], ["O", 0.3194, 0.9089, 0.8327], ["Si", 0.2167, 0.5537, 0.4746], ["O", 0.0823, 0.9612, 0.4355], ["O", 0.8356, 0.7237, 0.9067], ["O", 0.7594, 0.4786, 0.8565], ["Si", 0.4054, 0.0895, 0.5393], ["Si", 0.25, 0.3079, 0.7894], ["O", 0.968, 0.2048, 0.3972], ["Si", 0.5117, 0.2741, 0.4541], ["O", 0.6295, 0.301, 0.3381], ["O", 0.1561, 0.1716, 0.8229], ["Si", 0.9603, 0.8556, 0.8759], ["O", 0.6861, 0.1061, 0.365], ["O", 0.6039, 0.4388, 0.4397], ["O", 0.8002, 0.3174, 0.5741], ["O", 0.3678, 0.8901, 0.3254], ["O", 0.3768, 0.6905, 0.2766], ["Si", 0.9893, 0.1123, 0.832], ["O", 0.766, 0.2693, 0.7395], ["O", 0.7601, 0.8302, 0.7292], ["Si", 0.6956, 0.2518, 0.3812], ["Si", 0.4253, 0.5842, 0.3987], ["O", 0.7709, 0.098, 0.4941], ["O", 0.2399, 0.0223, 0.3586], ["O", 0.6662, 0.6067, 0.6773], ["Si", 0.3718, 0.2414, 0.6949], ["O", 0.1192, 0.4353, 0.3516], ["O", 0.6231, 0.8226, 0.5111], ["O", 0.1493, 0.3778, 0.779], ["O", 0.8719, 0.1063, 0.3074], ["O", 0.4422, 0.0982, 0.5961], ["O", 0.5388, 0.3436, 0.7026], ["O", 0.163, 0.7927, 0.5692], ["O", 0.6773, 0.9641, 0.5918], ["O", 0.5028, 0.5555, 0.2337], ["O", 0.9358, 0.9562, 0.3631], ["O", 0.8601, 0.371, 0.3876], ["O", 0.2393, 0.0331, 0.5301], ["Si", 0.4408, 0.7954, 0.3216], ["O", 0.6231, 0.3505, 0.2435], ["Si", 0.6898, 0.4778, 0.6922], ["O", 0.4104, 0.7059, 0.3707], ["Si", 0.6789, 0.1123, 0.7186], ["O", 0.4412, 0.7199, 0.5796], ["Si", 0.7076, 0.0615, 0.3118], ["Si", 0.5821, 0.2325, 0.2844], ["O", 0.1778, 0.5097, 0.5302], ["O", 0.9105, 0.7603, 0.8261], ["O", 0.704, 0.7345, 0.5826], ["O", 0.5954, 0.1089, 0.6705], ["Si", 0.4954, 0.5895, 0.8109], ["Zr", 0.2407, 0.6683, 0.5764], ["H", 0.2359, 0.6139, 0.1958], ["H", 0.5764, 0.4055, 0.2438], ["H", 0.5659, 0.6238, 0.2109], ["H", 0.08, 0.8941, 0.2829], ["H", 0.1232, 0.8281, 0.9123], ["H", 0.8336, 0.4668, 0.8422], ["H", 0.2534, 0.5721, 0.8549], ["H", 0.2523, 0.924, 0.8506]]}, "structure_after_r2scan": {"lattice_angstrom": [[10.97, 0.0, 0.0], [-5.485, 9.5, 0.0], [0.0, 0.0, 27.865]], "sites_fractional": [["W", 0.1542, 0.7307, 0.0504], ["S", 0.8199, 0.397, 0.9936], ["S", 0.8201, 0.3965, 0.1064], ["W", 0.3204, 0.0639, 0.0503], ["S", 0.9884, 0.7304, 0.9948], ["S", 0.9871, 0.7301, 0.1068], ["W", 0.1536, 0.2307, 0.0503], ["S", 0.8208, 0.8979, 0.9942], ["S", 0.8199, 0.8968, 0.1067], ["W", 0.3204, 0.5634, 0.05], ["S", 0.9867, 0.23, 0.9938], ["S", 0.9872, 0.2311, 0.1065], ["W", 0.4874, 0.897, 0.0501], ["S", 0.1537, 0.5639, 0.9937], ["S", 0.1528, 0.5634, 0.1057], ["W", 0.4867, 0.3965, 0.05], ["S", 0.1534, 0.0643, 0.9943], ["S", 0.154, 0.0642, 0.1067], ["W", 0.6539, 0.7305, 0.05], ["S", 0.32, 0.3967, 0.9936], ["S", 0.3209, 0.3969, 0.1062], ["W", 0.8204, 0.0639, 0.0504], ["S", 0.4872, 0.7302, 0.9937], ["S", 0.4868, 0.73, 0.1063], ["W", 0.6535, 0.2303, 0.0501], ["S", 0.3203, 0.8972, 0.9939], ["S", 0.3212, 0.8974, 0.1066], ["W", 0.8204, 0.5634, 0.0503], ["S", 0.4867, 0.2299, 0.9937], ["S", 0.4871, 0.2304, 0.1065], ["W", 0.987, 0.8972, 0.0506], ["S", 0.6536, 0.5633, 0.994], ["S", 0.6532, 0.5634, 0.1064], ["W", 0.9863, 0.3968, 0.0499], ["S", 0.6542, 0.0637, 0.9938], ["S", 0.6534, 0.0637, 0.1065], ["O", 0.9015, 0.0469, 0.7847], ["O", 0.3199, 0.734, 0.7356], ["Si", 0.9167, 0.8659, 0.4173], ["O", 0.6624, 0.1264, 0.2753], ["O", 0.0116, 0.4847, 0.7087], ["Zr", 0.8093, 0.1251, 0.565], ["O", 0.5326, 0.5966, 0.754], ["Si", 0.6233, 0.6958, 0.7098], ["O", 0.5854, 0.6316, 0.4149], ["O", 0.3331, 0.5169, 0.4481], ["Si", 0.7888, 0.6401, 0.8562], ["O", 0.6037, 0.192, 0.4317], ["O", 0.4413, 0.9581, 0.5186], ["O", 0.9558, 0.448, 0.7988], ["O", 0.9853, 0.1395, 0.5807], ["O", 0.1617, 0.8658, 0.2744], ["O", 0.6076, 0.8729, 0.3088], ["Zr", 0.4226, 0.8427, 0.7929], ["O", 0.2449, 0.5965, 0.6533], ["O", 0.0191, 0.5038, 0.6138], ["O", 0.2852, 0.7064, 0.4849], ["O", 0.8422, 0.6935, 0.4172], ["O", 0.3117, 0.915, 0.4349], ["O", 0.3498, 0.1703, 0.4319], ["O", 0.4092, 0.102, 0.2854], ["Si", 0.849, 0.4474, 0.6006], ["Si", 0.3511, 0.5284, 0.2435], ["O", 0.7172, 0.6207, 0.4991], ["Si", 0.003, 0.3497, 0.3966], ["O", 0.6392, 0.6202, 0.8421], ["Si", 0.8827, 0.4273, 0.7464], ["Si", 0.0811, 0.4596, 0.662], ["O", 0.5795, 0.9979, 0.7574], ["O", 0.1051, 0.9692, 0.6131], ["O", 0.1643, 0.5337, 0.856], ["Si", 0.4006, 0.8696, 0.4685], ["O", 0.0717, 0.4494, 0.4435], ["O", 0.8096, 0.9023, 0.4458], ["Si", 0.2921, 0.9566, 0.3102], ["O", 0.1362, 0.1854, 0.3356], ["O", 0.3595, 0.0809, 0.6888], ["Si", 0.8753, 0.9973, 0.7291], ["Si", 0.689, 0.9218, 0.4724], ["O", 0.0144, 0.0359, 0.6999], ["O", 0.075, 0.3152, 0.6585], ["Si", 0.6887, 0.5898, 0.4429], ["Si", 0.2213, 0.3558, 0.3325], ["O", 0.9818, 0.2536, 0.8473], ["Si", 0.2422, 0.0066, 0.4163], ["O", 0.8362, 0.562, 0.5689], ["O", 0.955, 0.819, 0.539], ["O", 0.7709, 0.4362, 0.6506], ["O", 0.3647, 0.427, 0.3645], ["Si", 0.3718, 0.7356, 0.6818], ["O", 0.3047, 0.2579, 0.7423], ["Si", 0.9733, 0.0963, 0.3528], ["Si", 0.8019, 0.6802, 0.5486], ["O", 0.2595, 0.393, 0.277], ["O", 0.2674, 0.5244, 0.1954], ["O", 0.8026, 0.0738, 0.7008], ["O", 0.1296, 0.9128, 0.8921], ["O", 0.95, 0.0023, 0.8739], ["O", 0.5186, 0.7338, 0.6799], ["Si", 0.0686, 0.4057, 0.82], ["Si", 0.1099, 0.8936, 0.5649], ["O", 0.3786, 0.8648, 0.651], ["Zr", 0.0958, 0.1391, 0.6383], ["Si", 0.4426, 0.0356, 0.651], ["O", 0.493, 0.2216, 0.5117], ["O", 0.544, 0.8905, 0.4439], ["O", 0.4534, 0.6976, 0.826], ["O", 0.3049, 0.2623, 0.6483], ["O", 0.7987, 0.5132, 0.7394], ["Si", 0.6061, 0.7857, 0.5704], ["O", 0.3854, 0.4242, 0.8209], ["O", 0.3256, 0.9063, 0.8322], ["Si", 0.2134, 0.534, 0.4754], ["O", 0.0806, 0.9419, 0.4357], ["O", 0.8434, 0.735, 0.9066], ["O", 0.7789, 0.4898, 0.858], ["Si", 0.402, 0.0733, 0.5403], ["Si", 0.2567, 0.309, 0.7884], ["O", 0.9655, 0.1849, 0.3995], ["Si", 0.5095, 0.2541, 0.4542], ["O", 0.6217, 0.2758, 0.3405], ["O", 0.1604, 0.1714, 0.8209], ["Si", 0.9694, 0.8657, 0.876], ["O", 0.6809, 0.0817, 0.3668], ["O", 0.6019, 0.4188, 0.4401], ["O", 0.7927, 0.2971, 0.5764], ["O", 0.3633, 0.8621, 0.3225], ["O", 0.3837, 0.6657, 0.2742], ["Si", 0.9957, 0.118, 0.8316], ["O", 0.7656, 0.2646, 0.741], ["O", 0.7574, 0.8321, 0.7307], ["Si", 0.6921, 0.2286, 0.3825], ["Si", 0.4241, 0.5653, 0.3988], ["O", 0.7665, 0.0759, 0.4966], ["O", 0.2372, 0.9934, 0.3588], ["O", 0.678, 0.6097, 0.6781], ["Si", 0.3777, 0.2387, 0.6944], ["O", 0.1178, 0.4131, 0.3527], ["O", 0.6206, 0.8008, 0.5127], ["O", 0.1587, 0.3817, 0.7775], ["O", 0.8712, 0.0904, 0.3093], ["O", 0.4419, 0.0882, 0.5968], ["O", 0.5439, 0.3444, 0.7016], ["O", 0.1607, 0.7766, 0.5714], ["O", 0.6756, 0.9408, 0.5941], ["O", 0.4904, 0.5207, 0.228], ["O", 0.9288, 0.9354, 0.3646], ["O", 0.857, 0.349, 0.3875], ["O", 0.2358, 0.0153, 0.5312], ["Si", 0.4405, 0.771, 0.3192], ["O", 0.6204, 0.3318, 0.2464], ["Si", 0.6964, 0.4773, 0.6923], ["O", 0.41, 0.6844, 0.3691], ["Si", 0.6842, 0.1096, 0.7179], ["O", 0.4376, 0.7002, 0.5804], ["Si", 0.7054, 0.0414, 0.3131], ["Si", 0.577, 0.2111, 0.2862], ["O", 0.1742, 0.4862, 0.5306], ["O", 0.9215, 0.77, 0.8261], ["O", 0.6993, 0.7099, 0.5833], ["O", 0.6041, 0.1093, 0.6691], ["Si", 0.5038, 0.5867, 0.8111], ["Zr", 0.2382, 0.6501, 0.5747], ["H", 0.1962, 0.5508, 0.197], ["H", 0.5688, 0.3815, 0.2433], ["H", 0.5414, 0.5704, 0.1997], ["H", 0.0895, 0.8909, 0.2723], ["H", 0.1397, 0.8585, 0.9175], ["H", 0.8523, 0.4772, 0.8438], ["H", 0.2647, 0.5697, 0.8579], ["H", 0.2568, 0.9187, 0.8503]]}, "definitions": "The barrier for holes is the channel's valence edge less the insulator's, and that for electrons is the insulator's conduction edge less the channel's. By our own rule, the glass's valence edge passes over one filled level for every 20 anions, which in oxides usually puts it 0.2 to 0.7 eV under the highest, and with nitrogen can put it further. Its conduction edge passes over up to as many empty levels that are spread over fewer than ten atoms.", "run_times": ["r²SCAN and HSE06 on the channel in our DFT code, 2 runs (3 to 12 atoms): 22 to 28 s each on 16 vCPUs (AMD EPYC, Intel Xeon).", "melt, quench and vibrations of the glass with PET-MAD, 6 runs (114 atoms): 2,374 to 2,482 s each on 4 vCPUs (AMD EPYC).", "r²SCAN relaxation of the glass in our DFT code, 6 runs (114 atoms): 124 to 277 s each on 16 vCPUs (AMD EPYC, Intel Xeon).", "levels of the glass in our DFT code, once with HSE06 and twice with dielectric-dependent PBE0, 6 runs (114 atoms): 188 to 464 s each on 16 vCPUs (AMD EPYC, Intel Xeon).", "melt and quench of the film with PET-MAD, 16 runs (135 atoms): 1,825 to 2,632 s each on 4 vCPUs (AMD EPYC).", "relaxation of the sheet on the film with PET-MAD and D3, 16 runs (171 atoms): 343 to 940 s each on 4 vCPUs (AMD EPYC).", "r²SCAN+rVV10 relaxation of the stack in our DFT code, 16 runs (171 atoms): 66 to 147 s each on 16 vCPUs (AMD EPYC, Intel Xeon)."]}